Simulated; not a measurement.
{"series": "Scattering at the faces of Ru (hcp), with about 8 O atoms on each nm², laid at random and annealed", "what_changes": "the face", "about": "These values are gathered from the members' own records, and the series may have further members that aren't given here. A pair of members is compared in the methods that have both. The methods disagree on it if two put it in opposite orders, each by more than any stated margin, and it's otherwise too close to tell if one is within that margin. Signs are counted likewise. A percentage is null where the mean size is within the margin. Agreement between methods doesn't show that they're right.", "quantities": [{"quantity": "drift_lost", "methods_and_checks": ["Plane-wave PAW DFT in the DFT code gave the probabilities with which the face reflects each Bloch state at the Fermi level of a half-infinite crystal into each other one. Boltzmann's equation then gave what that costs a current along the face, with the crystal's own band velocities and one mean free path for all states. Nothing is fitted. Structures were relaxed in r²SCAN (with rVV10 under a sheet), in cells about 1 nm wide, but for steps and ordered layers. A learned potential first relaxed any defects and roughness, and annealed or melted any cover that was laid at random, which may have ordered. All methods share those structures. Faces and their endings were chosen by their geometry, and not by their energies. drift_lost is 0 for a face that keeps every electron's velocity along it, and 1 for a diffuse one, and it passes 1 where electrons are turned back. One minus it is the specularity that gives a thick film the same resistivity under Fuchs' boundary condition on this crystal's own Fermi surface. That isn't the one that the free-electron formula would fit, nor the share that keeps its wavevector. The added resistivity times the thickness is for one such face on a film that is much thicker than the mean free path, and doesn't depend on that path. Both are means over the current's directions in the face, unless one is named. A point defect's cross-section is the rise in drift_lost over the flat bare face's, times the area for each defect. The atoms are frozen. Left out are roughness on scales beyond the cell, any conduction by surface states or by a covering layer itself, collisions while an electron lingers at the face, and a thin film's own quantised bands. This method missed its lab check. The main method differed from 14 measured rises in resistivity of thin single-crystal films, of 6 elemental metals, by a factor of 1.8 on average (all too low), with a guessed roughness or cover and the other face diffuse. In the one magnet it was over fourfold too low. It differed from 12 measured effects of covering or roughening a face by a factor of 2.0 on average, and on differences between one metal's covers did hardly better than predicting none. Nearly all of those measurements are from one laboratory. No compound has a firm check. Earlier calculations of scattering at faces missed too. For adsorbates in eight small cells, a cutoff of 570 eV, a thicker slab and a denser self-consistent mesh each moved drift_lost by at most 1.5%, four times the summed k-points by at most 3% (but one bare face's by 7%), and a deeper and finer relaxation by at most 6%. Cells 1.5 times as wide moved it by at most 3% for four rough faces and by +13% for an oxidised one, and raised four lone adsorbates' cross-sections by 0 to 23%. A smearing of 0.2 eV can itself change a face's reflections. Quantum wave packets, in tight-binding models fitted to DFT, were run on wide unrelaxed films 4 to 10 nm thick, with a lifetime of 15 fs. Their rise over the bulk's resistivity was the following multiple of this model's for the same finite film: 1.07 to 1.4 for rough Cu(111) and Cu(100), 1.4 to 1.6 for rough Rh(111), 1.6 to 2.4 for rough Mo(100), 0.8 to 0.9 for flat Cu(111), 1.2 to 1.3 for flat Rh(111), and 1.6 to 1.9 for flat Mo(100). On flat Cu(100) they gave a rise of 2 to 4%, where this model gives under 0.5%."], "members": [{"member": "Ru(0001)", "r²SCAN": 0.791, "PBEsol": 0.796, "LAK": 0.779}, {"member": "Ru(10-10), ending in Ru that lies 0.78 Å above the next layer", "note": "The two samples have the same energy within 5 meV, and are probably one ordered structure, so their mean isn't one over disorder.", "r²SCAN": 0.798, "PBEsol": 0.798, "LAK": 0.797}, {"member": "Ru(10-11), ending in Ru that lies 0.34 Å above the next layer", "r²SCAN": 0.88, "PBEsol": 0.881, "LAK": 0.884}, {"member": "Ru(11-20)", "note": "Its two samples' drift_lost differs by 0.06.", "r²SCAN": 0.826, "PBEsol": 0.818, "LAK": 0.83}], "agreement": {"margin": 0.02, "all methods": {"on_each_member's_sign": {"agree": 4, "disagree": 0}, "on_each_pair's_order": {"agree": 4, "disagree": 0, "too_close_to_tell": 2}}, "PBEsol against r²SCAN": {"on_each_member's_sign": {"agree": 4, "disagree": 0}, "on_each_pair's_order": {"agree": 4, "disagree": 0, "too_close_to_tell": 2}, "mean_difference": -0.0005, "mean_absolute_difference_as_percent_of_the_mean_size": 0.4, "mean_absolute_difference_in_changes_between_members_as_percent_of_their_mean_size": 13.6}, "LAK against r²SCAN": {"on_each_member's_sign": {"agree": 4, "disagree": 0}, "on_each_pair's_order": {"agree": 5, "disagree": 0, "too_close_to_tell": 1}, "mean_difference": -0.00125, "mean_absolute_difference_as_percent_of_the_mean_size": 0.6, "mean_absolute_difference_in_changes_between_members_as_percent_of_their_mean_size": 18.0}}}, {"quantity": "one face's added resistivity times the film's thickness, in µΩ cm nm", "methods_and_checks": ["Plane-wave PAW DFT in the DFT code gave the probabilities with which the face reflects each Bloch state at the Fermi level of a half-infinite crystal into each other one. Boltzmann's equation then gave what that costs a current along the face, with the crystal's own band velocities and one mean free path for all states. Nothing is fitted. Structures were relaxed in r²SCAN (with rVV10 under a sheet), in cells about 1 nm wide, but for steps and ordered layers. A learned potential first relaxed any defects and roughness, and annealed or melted any cover that was laid at random, which may have ordered. All methods share those structures. Faces and their endings were chosen by their geometry, and not by their energies. drift_lost is 0 for a face that keeps every electron's velocity along it, and 1 for a diffuse one, and it passes 1 where electrons are turned back. One minus it is the specularity that gives a thick film the same resistivity under Fuchs' boundary condition on this crystal's own Fermi surface. That isn't the one that the free-electron formula would fit, nor the share that keeps its wavevector. The added resistivity times the thickness is for one such face on a film that is much thicker than the mean free path, and doesn't depend on that path. Both are means over the current's directions in the face, unless one is named. A point defect's cross-section is the rise in drift_lost over the flat bare face's, times the area for each defect. The atoms are frozen. Left out are roughness on scales beyond the cell, any conduction by surface states or by a covering layer itself, collisions while an electron lingers at the face, and a thin film's own quantised bands. This method missed its lab check. The main method differed from 14 measured rises in resistivity of thin single-crystal films, of 6 elemental metals, by a factor of 1.8 on average (all too low), with a guessed roughness or cover and the other face diffuse. In the one magnet it was over fourfold too low. It differed from 12 measured effects of covering or roughening a face by a factor of 2.0 on average, and on differences between one metal's covers did hardly better than predicting none. Nearly all of those measurements are from one laboratory. No compound has a firm check. Earlier calculations of scattering at faces missed too. For adsorbates in eight small cells, a cutoff of 570 eV, a thicker slab and a denser self-consistent mesh each moved drift_lost by at most 1.5%, four times the summed k-points by at most 3% (but one bare face's by 7%), and a deeper and finer relaxation by at most 6%. Cells 1.5 times as wide moved it by at most 3% for four rough faces and by +13% for an oxidised one, and raised four lone adsorbates' cross-sections by 0 to 23%. A smearing of 0.2 eV can itself change a face's reflections. Quantum wave packets, in tight-binding models fitted to DFT, were run on wide unrelaxed films 4 to 10 nm thick, with a lifetime of 15 fs. Their rise over the bulk's resistivity was the following multiple of this model's for the same finite film: 1.07 to 1.4 for rough Cu(111) and Cu(100), 1.4 to 1.6 for rough Rh(111), 1.6 to 2.4 for rough Mo(100), 0.8 to 0.9 for flat Cu(111), 1.2 to 1.3 for flat Rh(111), and 1.6 to 1.9 for flat Mo(100). On flat Cu(100) they gave a rise of 2 to 4%, where this model gives under 0.5%."], "members": [{"member": "Ru(0001)", "r²SCAN": 5.66, "PBEsol": 5.73, "LAK": 5.59}, {"member": "Ru(10-10), ending in Ru that lies 0.78 Å above the next layer", "note": "The two samples have the same energy within 5 meV, and are probably one ordered structure, so their mean isn't one over disorder.", "r²SCAN": 5.4, "PBEsol": 5.41, "LAK": 5.39}, {"member": "Ru(10-11), ending in Ru that lies 0.34 Å above the next layer", "r²SCAN": 7.93, "PBEsol": 7.98, "LAK": 7.95}, {"member": "Ru(11-20)", "note": "Its two samples' drift_lost differs by 0.06.", "r²SCAN": 6.36, "PBEsol": 6.33, "LAK": 6.37}], "agreement": {"margin": 0.3, "all methods": {"on_each_member's_sign": {"agree": 4, "disagree": 0}, "on_each_pair's_order": {"agree": 5, "disagree": 0, "too_close_to_tell": 1}}, "PBEsol against r²SCAN": {"on_each_member's_sign": {"agree": 4, "disagree": 0}, "on_each_pair's_order": {"agree": 5, "disagree": 0, "too_close_to_tell": 1}, "mean_difference": 0.025, "mean_absolute_difference_as_percent_of_the_mean_size": 0.6, "mean_absolute_difference_in_changes_between_members_as_percent_of_their_mean_size": 4.1}, "LAK against r²SCAN": {"on_each_member's_sign": {"agree": 4, "disagree": 0}, "on_each_pair's_order": {"agree": 5, "disagree": 0, "too_close_to_tell": 1}, "mean_difference": -0.0125, "mean_absolute_difference_as_percent_of_the_mean_size": 0.4, "mean_absolute_difference_in_changes_between_members_as_percent_of_their_mean_size": 3.5}}}]}